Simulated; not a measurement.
{"film": "hydrogenated amorphous silicon carbide (SiC:H) with 42% H", "gas": "H₂O", "method": "Plane-wave PAW DFT in VASP 6.6.1, at Γ, in fixed periodic cells with one neutral molecule or atom of the gas. The learned potential PET-MAD-S 1.6, with D3, proposed the sites and paths, and chose the optimiser's steps. Any structure here was then relaxed on r²SCAN+rVV10's own forces, with a cutoff of 400 eV and VASP's standard PAW datasets for most non-metals. Those settings also gave the vibrations, and leave multiple bonds such as N₂'s about 1% too long. Energies are single points at those structures, with more accurate datasets and a cutoff of 600 eV, in r²SCAN+rVV10, rev-vdW-DF2, PBE0-D3(BJ) and r²SCAN. The last lacks long-range dispersion, and any of them may prefer another site or path than the first's. Spin is assumed to be absent. Energies have no zero-point or thermal term, unless they say so.", "cells": "The film is modelled by 5 periodic cells, with no surface, which were chosen from 12 for a low energy and a wide gap. Each was built from chosen groups, with no dangling bond, by Wooten, Winer and Weaire's bond switching on our own rough springs, at a chosen 1.95 g/cm³, so its chemistry is assumed, and a deposited film has more defects. The learned potential PET-MAD-S 1.6 then relaxed each, with or without a brief anneal, and kept whichever of 70 or more local disturbances lowered it, and r²SCAN+rVV10 relaxed it to zero stress. This case tried 5 of them, with their atoms relaxed again in VASP.", "check_against_measurements": "This case has no verdict of its own. r²SCAN+rVV10's medians, with zero-point energy, were compared with measurements by marks that were set beforehand. For He, Ne, H₂, O₂, Ar and N₂ in plain, melt-quenched amorphous SiO₂ they're 0.07 eV from silica glass's heats of solution on average, and five bind too strongly. That passes the mark of 0.1 eV, but is 64% of their mean size, so it shows little more than that they're small. SiO₂ of ordinary density that was built by bond switching does the same.", "known_errors": "These are in r²SCAN+rVV10, with percentages of the values' mean size. A case's cells scatter by 0.12 eV (33%) on average, as a standard deviation, so a median of five is itself rough. In cells of 22 films, nearly all of light elements, eight k-points, relaxing at the final settings, or single points in a second code (our DFT code) each moved the value by at most 0.006 eV (under 2%) on average, as did eight copies of the cell with one molecule, in the learned potential. A harder search from another seed found a site more than 0.05 eV lower in 1 of 30 cells, by 0.38 eV (57% of that one).", "film_alone": {"atoms_in_a_cell": {"Si": 40, "C": 44, "H": 60}, "density_g_per_cm3": 1.96, "median_gap_at_Γ_eV": {"r²SCAN+rVV10": 3.07, "rev-vdW-DF2": 2.79, "PBE0-D3(BJ)": 4.47, "r²SCAN": 3.1}}, "definitions": "A cell's energy of solution is that of moving one molecule or atom from the vacuum to the lowest site found in that cell, and is negative where it binds. The gas has to stay whole, with no new covalent bond, though it may bind to a metal's ion, and H₂O, NH₃, HF and H₂ to any cation. The potential relaxed it from dozens of starts in each cell, and r²SCAN+rVV10 from the lowest few of those. A real film also has rare sites that cells so small lack, which could hold the first of a gas more tightly. The gas's vibrations are harmonic, with the film held. One whose force constant is negative or under 0.05 eV/Å² is listed as soft, and is raised to that wherever it's used. The film's strain energy is that of its atoms as they stand, with the gas taken away, minus the relaxed film's. Two of the film's atoms count as bonded up to 0.33 Å beyond their covalent radii's sum, but not a metal to a metal, Si or Ge, nor two cations that only share an edge. A bond is listed as broken or made only if their distance also changes by more than 0.5 Å.", "cells_with_a_value": 5, "free_gas_in_r²SCAN+rVV10": {"bonds_Å": [0.964, 0.965], "wavenumbers_per_cm": [1610, 3790, 3910]}, "median_energy_of_solution_eV": {"r²SCAN+rVV10": -0.44, "rev-vdW-DF2": -0.39, "PBE0-D3(BJ)": -0.38, "r²SCAN": -0.25}, "methods_with_dispersion_agree": {"on_the_sign": true, "spread_eV": 0.06, "as_a_percent_of_r²SCAN+rVV10's": 14}, "r²SCAN+rVV10's_median_with_the_gas's_zero-point_energy_eV": -0.39, "by_cell": {"cell 1": {"energy_above_the_free_gas_eV": {"r²SCAN+rVV10": -0.52, "rev-vdW-DF2": -0.43, "PBE0-D3(BJ)": -0.45, "r²SCAN": -0.29}, "r²SCAN+rVV10": {"zero-point_energy_above_the_free_gas's_eV": 0.07, "gas's_wavenumbers_per_cm": [100, 110, 220, 350, 400, 430, 1590, 3590, 3680], "gas's_bonds_Å": [0.974, 0.974], "nearest_contacts_Å": "H···H 1.56, H···C 2.31, O···H 2.35, H···H 2.49, H···H 2.53, O···H 2.66", "gas's_Bader_charge": -0.05, "from_its_centre_to_the_untouched_film's_nearest_atom_Å": 2.37, "film's_largest_move_Å": "H 0.12", "film's_strain_energy_eV": 0.04, "film's_bonds_changed": "none", "gas's_atoms_from_its_centre_Å": "O 0.05 -0.02 0.04; H -0.91 0.00 0.20; H 0.16 0.36 -0.85", "film's_atoms_within_4_Å_of_that_centre": "H -0.07 -2.25 0.78; H 0.20 1.01 -2.26; H -0.08 1.74 2.05; H 1.72 1.46 1.47; H -0.02 2.74 -0.01; H 2.45 -1.39 0.50; H -0.56 -2.01 -2.12; H 2.37 -0.23 -1.85; C -1.00 -2.71 1.14; H -1.57 2.59 -0.76; H -2.11 1.13 -2.01; C -2.69 -0.22 1.66; H 2.89 1.09 -0.77; Si -1.49 -1.40 2.45; C -0.62 3.12 -0.85; C 0.07 -0.77 3.28; H 0.87 -1.12 -3.06; Si 1.89 -0.60 2.76; H 1.69 -3.02 -0.27; C 2.41 1.12 2.25; Si 0.21 2.48 -2.50; C 2.70 -1.71 1.52; C -0.81 1.95 2.84; C 3.14 0.53 -1.68; Si -2.50 1.56 2.16; Si -1.89 -3.16 -0.51; C -0.84 -3.06 -2.02; C -3.23 -1.83 -1.08; C -2.47 0.78 -2.99; H -2.95 2.43 1.04; Si -3.84 -0.91 0.40; H 3.40 1.06 1.79"}}, "cell 2": {"energy_above_the_free_gas_eV": {"r²SCAN+rVV10": -0.29, "rev-vdW-DF2": -0.16, "PBE0-D3(BJ)": -0.21, "r²SCAN": -0.07}, "r²SCAN+rVV10": {"zero-point_energy_above_the_free_gas's_eV": 0.08, "gas's_wavenumbers_per_cm": [130, 170, 210, 240, 350, 450, 1590, 3680, 3770], "gas's_bonds_Å": [0.969, 0.971], "nearest_contacts_Å": "H···H 1.82, H···H 1.91, H···H 2.02, H···H 2.12, H···H 2.22, H···C 2.23", "gas's_Bader_charge": -0.03, "from_its_centre_to_the_untouched_film's_nearest_atom_Å": 2.12, "film's_largest_move_Å": "H 0.18", "film's_strain_energy_eV": 0.06, "film's_bonds_changed": "none", "gas's_atoms_from_its_centre_Å": "O -0.01 0.02 0.06; H 0.56 -0.70 -0.25; H -0.39 0.40 -0.74", "film's_atoms_within_4_Å_of_that_centre": "H -1.95 -0.88 -0.07; H 1.22 -0.17 2.24; H -0.86 2.43 0.03; H 2.31 -0.96 -0.70; H 0.12 1.03 2.42; H -0.98 -2.11 -1.36; H -0.40 1.50 -2.31; H -1.98 1.35 -1.56; H 0.34 -1.63 -2.43; Si 0.40 2.87 0.69; H 1.63 2.13 -1.41; C 1.96 -0.95 2.13; C -0.73 -1.87 -2.39; H 1.42 -1.90 2.05; C -1.45 1.25 -2.51; C 0.61 2.00 2.39; Si 3.02 -0.82 0.62; H 1.28 -2.94 -0.30; C -2.98 -1.24 0.01; H 1.50 0.35 -3.07; C 1.77 2.91 -0.65; Si -1.65 -0.47 -3.26; H -1.32 -2.22 2.65; H -2.38 0.74 2.87; H -0.79 -0.70 3.68; H -1.94 2.87 1.94"}}, "cell 3": {"energy_above_the_free_gas_eV": {"r²SCAN+rVV10": -0.44, "rev-vdW-DF2": -0.39, "PBE0-D3(BJ)": -0.38, "r²SCAN": -0.25}, "r²SCAN+rVV10": {"zero-point_energy_above_the_free_gas's_eV": 0.05, "gas's_wavenumbers_per_cm": [50, 90, 150, 220, 320, 350, 1580, 3670, 3770], "gas's_bonds_Å": [0.97, 0.971], "nearest_contacts_Å": "H···H 1.72, H···H 1.95, H···H 2.34, H···H 2.46, H···H 2.51, O···H 2.55", "gas's_Bader_charge": -0.04, "from_its_centre_to_the_untouched_film's_nearest_atom_Å": 2.52, "film's_largest_move_Å": "H 0.10", "film's_strain_energy_eV": 0.01, "film's_bonds_changed": "none", "gas's_atoms_from_its_centre_Å": "O 0.04 0.03 0.04; H -0.14 -0.92 0.03; H -0.45 0.39 -0.71", "film's_atoms_within_4_Å_of_that_centre": "H 1.27 1.95 -1.07; H -0.77 0.29 2.45; H -0.69 -2.54 -0.17; H 0.76 2.63 0.40; H -1.09 1.95 -1.69; H 1.18 -1.81 1.97; H -1.37 -1.99 -1.81; H -3.00 0.22 -0.78; C 1.07 2.92 -0.61; H 1.47 -2.62 -1.28; H -1.44 -0.60 -2.90; H 2.93 -0.04 1.67; H -1.40 -2.44 1.94; C -1.58 0.28 3.18; H -1.78 3.00 0.87; H 3.32 0.85 -1.21; C -1.87 -1.59 -2.70; Si -0.69 3.34 -1.29; H 2.21 2.37 1.76; H 1.02 2.14 -2.98; H 0.99 -1.31 -3.47"}}, "cell 4": {"energy_above_the_free_gas_eV": {"r²SCAN+rVV10": -0.48, "rev-vdW-DF2": -0.47, "PBE0-D3(BJ)": -0.43, "r²SCAN": -0.3}, "r²SCAN+rVV10": {"zero-point_energy_above_the_free_gas's_eV": 0.04, "gas's_wavenumbers_per_cm": ["soft", 50, 70, 170, 210, 280, 1600, 3710, 3810], "gas's_bonds_Å": [0.969, 0.97], "nearest_contacts_Å": "H···H 2.05, H···H 2.16, H···H 2.54, H···H 2.63, H···H 2.66, H···H 2.68", "gas's_Bader_charge": -0.02, "from_its_centre_to_the_untouched_film's_nearest_atom_Å": 2.94, "film's_largest_move_Å": "H 0.09", "film's_strain_energy_eV": 0.01, "film's_bonds_changed": "none", "gas's_atoms_from_its_centre_Å": "O -0.06 -0.02 -0.02; H 0.33 0.84 -0.22; H 0.63 -0.49 0.48", "film's_atoms_within_4_Å_of_that_centre": "H -1.31 -1.25 -2.28; H -1.91 -2.21 -0.23; H 2.06 -1.83 1.06; H -0.71 -2.29 1.84; H -1.88 2.34 0.49; H 1.40 2.64 -0.76; H 2.82 -0.73 -1.02; H 0.33 2.32 -2.29; H 2.97 0.49 1.34; H 0.41 0.59 3.25; H 0.29 0.98 -3.40; H 0.02 -3.54 -0.52; H -2.23 1.13 -2.61; H 2.97 1.71 -1.54; C -0.06 -2.74 2.60; H 1.22 3.06 1.88; H 2.09 0.04 -3.19; H -3.13 0.85 2.07; H 0.19 -0.72 -3.84; C 0.10 2.06 -3.33; Si 1.73 -2.97 1.97; H 0.00 -2.02 3.42; C -1.99 -1.81 -2.93; C -1.98 3.44 0.47"}}, "cell 5": {"energy_above_the_free_gas_eV": {"r²SCAN+rVV10": -0.42, "rev-vdW-DF2": -0.34, "PBE0-D3(BJ)": -0.38, "r²SCAN": -0.22}, "r²SCAN+rVV10": {"zero-point_energy_above_the_free_gas's_eV": 0.08, "gas's_wavenumbers_per_cm": [110, 120, 220, 280, 350, 480, 1580, 3630, 3770], "gas's_bonds_Å": [0.968, 0.973], "nearest_contacts_Å": "H···H 1.74, H···H 1.97, H···H 2.13, H···H 2.15, H···C 2.17, H···C 2.24", "gas's_Bader_charge": -0.03, "from_its_centre_to_the_untouched_film's_nearest_atom_Å": 2.45, "film's_largest_move_Å": "H 0.17", "film's_strain_energy_eV": 0.07, "film's_bonds_changed": "none", "gas's_atoms_from_its_centre_Å": "O -0.01 -0.06 -0.03; H 0.83 0.28 0.32; H -0.69 0.61 0.17", "film's_atoms_within_4_Å_of_that_centre": "H -1.05 -1.49 1.77; H 2.55 0.48 0.16; Si -0.52 -1.15 -2.45; H 1.99 0.74 1.84; H 0.07 0.16 -2.87; C -2.25 -0.87 -1.67; H -2.54 0.91 1.19; H -1.87 2.39 0.44; C -2.61 1.59 0.34; H 1.80 -2.01 -1.54; C 2.87 0.52 1.21; C 0.90 -2.36 -2.04; Si -2.48 -2.11 -0.21; Si -2.84 0.91 -1.39; C -1.67 -2.38 1.55; H 1.48 -2.96 0.76; H 2.96 1.29 -1.40; H 1.26 3.20 1.09; H -1.22 2.40 -2.42; H 0.94 3.77 -0.55; H -2.62 0.07 2.99"}}}, "run_times": ["r²SCAN+rVV10 relaxation and vibrations of the free gas, in VASP (3 atoms): 507 s on 16 vCPUs (Intel Xeon).", "single points in r²SCAN+rVV10, then rev-vdW-DF2, then r²SCAN, then PBE0-D3(BJ), in VASP, 16 runs (3 to 147 atoms): 158 to 1,477 s each on 16 vCPUs (AMD EPYC, Intel Xeon).", "r²SCAN+rVV10 relaxation of the film alone, in VASP, 6 runs (144 atoms): 176 to 443 s each on 16 vCPUs (AMD EPYC, Intel Xeon).", "the search for sites and paths with the learned potential PET-MAD-S 1.6, 5 runs (147 atoms): 5,337 to 11,202 s each on 16 vCPUs (AMD EPYC, Intel Xeon).", "r²SCAN+rVV10 relaxation of the gas at a site, in VASP, 17 runs (147 atoms): 110 to 595 s each on 16 vCPUs (AMD EPYC, Intel Xeon).", "r²SCAN+rVV10 search for the saddle at a top, in VASP, 16 runs (147 atoms): 340 to 1,177 s each on 16 vCPUs (AMD EPYC, Intel Xeon).", "r²SCAN+rVV10 relaxations from both sides of the highest top, in VASP, 5 runs (147 atoms): 999 to 5,468 s each on 16 vCPUs (AMD EPYC, Intel Xeon).", "single points in r²SCAN+rVV10, in VASP, 10 runs (144 atoms): 180 to 311 s each on 16 vCPUs (AMD EPYC, Intel Xeon).", "r²SCAN+rVV10 vibrations of the gas in the held film, in VASP, 10 runs (147 atoms): 755 to 1,416 s each on 16 vCPUs (AMD EPYC, Intel Xeon)."]}